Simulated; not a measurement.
{"formula": "Co5Ni4Pt4", "space_group": "I4/m", "property": "electric field gradients and quadrupole couplings", "method": {"name": "r²SCAN", "program": "our DFT code", "known_error": "These runs use our DFT code's usual PAW data, as the ground state did."}, "notes": ["The gradients are for atoms at rest. Vzz is the tensor's principal value of largest size. A coupling is the size of eQVzz/h, for the isotope's tabulated quadrupole moment Q (Stone, IAEA, INDC(NDS)-0833, 2021). A site's number counts its element's sites in the structure's order.", "Spin–orbit coupling is left out, which can move the gradients at and beside Pt. In our tests it moved some heavy elements' by next to nothing, and Bi's in Bi₂Se₃ by over half.", "We haven't compared a gradient at Pt with measurement, so the known error doesn't cover it.", "The gradients are those of the magnetic state, whose order, uneven filling of the orbitals or slight distortion can give a site a gradient or an asymmetry that the structure's symmetry forbids. Where it makes a site's atoms differ, the largest is given. An NQR line leaves out the hyperfine field of that order, which would split it.", "The remaining notes are on the crystal's structure and ground state.", "r²SCAN puts the magnetic metals Cr, Fe and Co too low in energy beside many of their compounds, so one that has been made can seem unstable, most of all where that element is among its competing phases.", "r²SCAN can give a metal moments that are too large, or that the real one lacks, and can choose the wrong order."], "caution": "Some of these results are doubtful; see the notes after them.", "values": {"sites": {"Co1": {"Vzz_1e21_V_per_m2": 2.93, "asymmetry": 0.0, "isotope": "59Co", "quadrupole_coupling_size_MHz": 29.8, "highest_NQR_line_MHz": 6.38}, "Co2": {"Vzz_1e21_V_per_m2": -3.41, "asymmetry": 0.9, "isotope": "59Co", "quadrupole_coupling_size_MHz": 34.7, "highest_NQR_line_MHz": 6.79}, "Ni": {"Vzz_1e21_V_per_m2": 1.33, "asymmetry": 0.35, "isotope": "61Ni", "quadrupole_coupling_size_MHz": 5.21, "highest_NQR_line_MHz": 2.66}, "Pt": {"Vzz_1e21_V_per_m2": 4.63, "asymmetry": 0.28, "Vzz_axis": "at right angles to c"}}}, "structure": {"cell": {"a": 9.274, "c": 3.716}, "sites": [["Co", "2a", 0, 0, 0], ["Co", "8h", 0.3166, 0.4621, 0], ["Ni", "8h", 0.076, 0.6083, 0], ["Pt", "8h", 0.1458, 0.2331, 0]], "relaxed_in": "r²SCAN", "starting_structure": "a calculated one from the Alexandria database"}, "ground_state": {"method": "r²SCAN", "program": "our DFT code", "energy_above_hull_meV_per_atom": 36, "magnetic_order": "ferromagnetic"}, "notes_on_the_results": {"notes": ["By Löwdin's projections in our DFT code, Pt's d orbitals hold 9.06 electrons, and dxy + dx²−y² − (dxz + dyz)/2 − dz² is −0.02, with z along the axis of Vzz. These counts move charge from anions to cations, so they compare only between sites with like neighbours, and to about 0.03 electron. A positive imbalance makes Vzz more positive, but uneven p orbitals, which aren't counted, often outweigh it.", "The gradient at Pt is what is left of large parts that cancel.", "The gradient at Ni is less sure than the known error says. In our repeats of gradients over 0.3 × 10²¹ V/m² that passed our other checks, our DFT code's and VASP's sizes differed by over a quarter at 17 of 48 sites of Ni, against 4% of the sites of most other elements.", "At Co1, Co2 and Ni, a coarser mesh of k-points may change the gradient by up to a quarter, or by 0.04 × 10²¹ V/m² where it is small.", "Where the asymmetry is near 1, Vzz's sign and axis say little."]}, "run_times": {"this_property": ["Our DFT code, r²SCAN single point with electric field gradients (13 atoms, 1,296 k-points, spin-polarised): 3.6 min on 16 vCPUs (Intel Xeon).", "Our DFT code, r²SCAN single point with electric field gradients on a coarser k-mesh as a check (13 atoms, 648 k-points, spin-polarised): 1.8 min on 16 vCPUs (Intel Xeon).", "Our DFT code, r²SCAN single point (13 atoms, 648 k-points, spin-polarised): 57 s on 16 vCPUs (AMD EPYC).", "Together these used 1.7 vCPU-hours."]}}